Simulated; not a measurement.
{"formula": "Ba4In3Ga", "space_group": "Pmm2", "property": "magnetic ground state among collinear orders", "method": {"name": "r²SCAN", "program": "dft", "known_error": "On metals with no moment on V to Ni or in an f shell in our tests, it told rightly whether a magnet has a net moment or is an antiferromagnet in 4 of 7, gave moments to 7 of 18 that have no magnetic order, and made weak magnets' moments several times too large. Its competing phases and elements may have used any of our builds. Put on one zero, their energies agreed within 0.13 meV per atom in nine of ten, but about one magnetic run in fifty ended in another state."}, "notes": ["The moments are spins alone, and a site's is that within a sphere whose radius is about 0.4 of its atom's shortest bond.", "A label such as In3 counts that element's sites, in the structure's order."], "caution": "Some of these results are doubtful; see the notes after them.", "structure": {"cell": {"a": 4.743, "b": 4.986, "c": 13.552}, "sites": [["Ba", "1a", 0, 0, 0], ["Ba", "1b", 0, 0.5, 0.2773], ["Ba", "1c", 0.5, 0, 0.4951], ["Ba", "1d", 0.5, 0.5, 0.7878], ["In", "1a", 0, 0, 0.7071], ["In", "1b", 0, 0.5, 0.575], ["In", "1c", 0.5, 0, 0.2008], ["Ga", "1d", 0.5, 0.5, 0.0741]], "relaxed_in": "r²SCAN", "starting_structure": "a calculated one from the Alexandria database"}, "values": {"magnetic_order": "antiferromagnetic", "kind_of_order_is_decided_in_this_method": true, "net_moment_μB_per_formula_unit": 0.0, "site_moments_μB": {"In3": [0.13, -0.13], "Ga": [0.19, -0.19]}, "list_of_orders": [{"order": "the ground state's order (spins opposed in all of the Ga–Ga pairs at 4.66 Å, none at 5.04 Å and none at 13.52 Å)", "energy_meV_per_magnetic_atom": -51}, {"order": "spins opposed in all of the Ga–Ga pairs at 4.66 Å, none at 5.04 Å and all at 13.52 Å", "energy_meV_per_magnetic_atom": -48}, {"order": "spins opposed in all of the Ga–Ga pairs at 4.66 Å, all at 5.04 Å and all at 13.52 Å", "energy_meV_per_magnetic_atom": -16.1}, {"order": "spins opposed in all of the Ga–Ga pairs at 4.66 Å, all at 5.04 Å and none at 13.52 Å", "energy_meV_per_magnetic_atom": -15.8}, {"order": "no moments", "energy_meV_per_magnetic_atom": 0}]}, "ground_state": {"method": "r²SCAN", "program": "dft", "energy_above_hull_meV_per_atom": 41}, "notes_on_the_results": {"notes": ["By their coarse meshes of k-points, the list's energies can be several meV off.", "Spins are opposed in all of the Ga–In3 pairs at 3.03 Å. The spins form alternating (120) layers, 2.2 Å apart. Only some starts reach its moments, and DFT often gives such a metal moments that the real one lacks, so this one's may not be real.", "This is the lowest state found from nine collinear starts. The list's distances and energies, per magnetic atom, are from rougher runs with fewer k-points, on the structure relaxed from parallel spins. With the two compared states relaxed and with the full k-points, this state lies 54 meV per magnetic atom below the state without moments. The atoms that count as magnetic here are 1/3 of the In and all of the Ga."]}}